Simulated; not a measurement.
{"formula": "Ba2ZnS3", "space_group": "Pnma", "property": "Bader charges", "method": {"name": "r²SCAN+rVV10, with Bader's analysis of the density", "program": "our DFT code", "known_error": "In our tests on over 100 crystals, our DFT code's and VASP's mean charges of an element differed by 0.01 e in the median, and by about 0.3 e at most, in perchlorates, where our DFT code's match a calculation with all the electrons."}, "notes": ["Sites are numbered by element in the order of the structure's list, and are given only where an element's atoms differ by 0.05 e or more.", "A Bader charge is not an oxidation state: in a salt it's usually smaller, and in an alloy it also counts how the atoms share the space.", "Our own script averages the atoms' charges, and gives any maximum of the density on a bond between two like atoms of a non-metal or metalloid to those atoms.", "The remaining notes are on the crystal's structure and ground state.", "The gap in r²SCAN+rVV10 is typically 20 to 30% too narrow, by our tests."], "structure": {"cell": {"a": 12.024, "b": 4.188, "c": 12.596}, "sites": [["Ba", "4c", 0.0114, 0.25, 0.1741], ["Ba", "4c", 0.1732, 0.25, 0.5184], ["Zn", "4c", 0.2551, 0.25, 0.804], ["S", "4c", 0.1354, 0.25, 0.9474], ["S", "4c", 0.2759, 0.25, 0.2091], ["S", "4c", 0.44, 0.25, 0.8602]], "relaxed_in": "r²SCAN+rVV10", "starting_structure": "a measured one from the Crystallography Open Database"}, "values": {"mean_charges_e": {"Ba": 1.48, "Zn": 0.86, "S": -1.27}, "charges_of_unlike_sites_e": {"S1": -1.29, "S2": -1.22, "S3": -1.3}, "mean_basin_volumes_Å3": {"Ba": 26.3, "Zn": 13.3, "S": 30.9}}, "ground_state": {"method": "r²SCAN+rVV10", "program": "our DFT code", "energy_above_hull_meV_per_atom": 0, "magnetic_order": "none"}, "run_times": {"this_property": ["Our DFT code, r²SCAN+rVV10 single point with Bader charges (24 atoms, 81 k-points): 16 s on 16 vCPUs (AMD EPYC)."]}}